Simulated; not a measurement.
{"material": "amorphous Ti₇₇Nb₁₆Ta₇ oxide", "family": "optical oxide films and glasses", "design": {"base": "Ti", "second": "Ta", "second_percent": 7, "third": "Nb", "third_percent": 16, "fourth": null, "fourth_percent": 0}, "nominal_atomic_percent": {"Nb": 5.14, "O": 67.9, "Ta": 2.25, "Ti": 24.72}, "method": "One cell of this glass, which learned potentials quenched from the melt and DFT then relaxed. One cell's values scatter about the glass's. Springs kept the hot anions from pairing. So fast a quench leaves more disorder than a real glass has, and the composition may really crystallise or unmix. VASP then calculated the cells in r²SCAN+rVV10 at one k-point, without spin. A cell counts as relaxed if no force is over 0.15 eV/Å. A learned potential proposes how the ions follow a strain or a field, and directions in which it slides are pinned. That can leave one cell's modulus a fifth too high. The moduli are Voigt's averages, an upper bound. Neighbours are counted within 1.32 times the cation's usual distance to its three nearest anions, and their means are over the cations. The mean bond length averages each kind of bond's median. The formation energy is from the elements' crystals and molecules, whose runs had their own cutoff and k-meshes, with no correction. The electrons' responses are plain r²SCAN's. The spectrum is of independent electrons on a finer mesh, with the empty bands raised by HSE06's shift. Tauc's line is fitted where α is 30,000 to 200,000 per cm, and no gap is given where it ends well below the cells' lowest transitions. The index is at 633 nm, from ε∞ in a finite field, with that spectrum's dispersion.", "check_against_measurements": {"summary": "Against measurements on dense films and bulk glasses of oxides and oxynitrides, this method's mean error, and its root-mean-square error in a change, were: density 1% low and 5% (45 cases); Young's modulus 18% low and 21% (29 cases); index 1% high and 3% (34 cases); dielectric constant κ 3% low and 37% (76 cases); Tauc gap 13% low and 23% (31 cases, and 1 with no value). Over amorphous materials of all sorts, they were 1% high and 2% for 50 bond lengths, and 1% high and 13% for 53 coordination numbers. No formation energy or thermal conductivity was compared.", "properties": {"density": {"bar": "met", "least_change_taken_as_resolved": "12%"}, "Young's modulus": {"bar": "missed, with an error in a change of 21% (23% among films), against a bar of 11% and 64% for predicting no change", "least_change_taken_as_resolved": "26%"}, "refractive index": {"bar": "missed, with an error in a change of 4.1% among films, against a bar of 3.5% and 19% for predicting no change", "least_change_taken_as_resolved": "7%"}, "dielectric constant κ": {"bar": "missed, with an error in a change of 37% (45% among films), against a bar of 15% and 90% for predicting no change", "least_change_taken_as_resolved": "57%"}, "Tauc gap": {"bar": "missed, with an error in a change of 23%, against a bar of 9% and 39% for predicting no change", "least_change_taken_as_resolved": "26%"}, "mean bond length": {"bar": "missed, with an error in a change of 2.7% among films, against a bar of 2% and 22% for predicting no change", "least_change_taken_as_resolved": "4%"}, "mean coordination number": {"bar": "missed, with an error in a change of 13% (15% among films), against a bar of 10% and 69% for predicting no change", "least_change_taken_as_resolved": "17%"}}}, "atoms_in_the_cell": {"Nb": 6, "O": 70, "Ta": 2, "Ti": 25}, "density_g_per_cm3": 4.413, "youngs_modulus_gpa": 104.085, "mean_coordination": 5.727, "mean_bond_length_angstrom": 1.963, "formation_energy_ev_per_atom": -3.171, "static_dielectric_constant": 32.364, "refractive_index": 2.383, "tauc_gap_ev": 4.068, "bulk_modulus_gpa": 74.876, "shear_modulus_gpa": 41.033, "electronic_dielectric_constant": 5.337, "hse06_gap_between_levels_at_gamma_ev": 4.096, "failures": [], "structure_from_the_learned_potential": {"cubic_cell_side_angstrom": 10.652, "positions_angstrom": {"Nb": [[0.456, 10.424, 4.416], [6.394, 4.599, 6.395], [3.439, 5.564, 4.577], [4.375, 7.312, 7.677], [4.854, 3.265, 2.29], [6.64, 9.549, 2.241]], "O": [[10.373, 1.575, 4.863], [0.677, 7.692, 9.877], [3.765, 1.289, 7.681], [8.599, 6.334, 9.06], [8.125, 2.636, 10.172], [2.082, 3.003, 0.116], [0.499, 10.3, 6.258], [9.043, 2.422, 6.728], [1.141, 5.229, 10.003], [5.969, 4.816, 2.46], [8.074, 6.287, 3.525], [3.368, 4.639, 2.783], [2.983, 3.811, 8.468], [5.02, 0.408, 10.264], [10.15, 4.499, 5.117], [0.581, 8.646, 1.993], [6.611, 0.943, 5.961], [9.92, 8.029, 7.869], [5.031, 3.125, 6.524], [7.406, 0.441, 3.225], [5.86, 8.877, 0.576], [3.008, 8.137, 1.06], [7.447, 6.423, 6.323], [9.984, 10.004, 10.556], [7.41, 3.882, 4.999], [3.005, 9.042, 6.898], [6.669, 8.698, 3.941], [1.835, 8.953, 4.289], [7.44, 4.207, 7.829], [10.042, 0.879, 1.929], [9.947, 4.236, 8.999], [5.03, 2.228, 3.808], [1.675, 0.589, 3.108], [9.691, 0.305, 8.264], [5.202, 8.133, 6.024], [1.484, 6.274, 4.033], [0.824, 3.348, 2.193], [3.523, 5.32, 0.175], [5.427, 10.16, 7.554], [4.094, 9.011, 9.36], [1.132, 2.432, 7.563], [7.656, 0.4, 0.673], [9.818, 7.327, 5.242], [5.614, 2.767, 8.897], [3.152, 2.174, 2.221], [6.109, 7.802, 8.479], [8.221, 8.606, 1.73], [0.039, 1.905, 10.252], [7.758, 8.945, 6.312], [2.752, 1.672, 5.281], [1.58, 10.197, 8.799], [6.594, 2.462, 1.618], [0.658, 5.872, 7.278], [2.409, 0.215, 0.608], [4.991, 5.546, 7.74], [7.944, 9.136, 9.206], [8.43, 5.009, 0.948], [2.917, 6.845, 8.762], [6.222, 4.995, 10.02], [4.668, 3.021, 0.346], [9.621, 9.632, 3.765], [4.43, 10.212, 4.791], [3.703, 7.433, 3.571], [8.739, 3.129, 3.048], [5.196, 5.4, 4.963], [7.049, 0.788, 8.895], [2.596, 4.264, 5.62], [3.146, 6.824, 6.037], [4.721, 10.33, 2.261], [1.466, 6.215, 1.563]], "Ta": [[8.028, 4.578, 9.756], [1.27, 1.616, 1.343]], "Ti": [[2.331, 6.828, 10.47], [6.191, 1.863, 10.417], [8.961, 0.89, 9.831], [8.189, 1.591, 2.15], [6.186, 9.837, 5.722], [2.017, 4.462, 1.424], [0.061, 9.292, 8.993], [9.76, 9.546, 1.758], [6.148, 9.583, 9.4], [9.127, 3.077, 5.017], [10.535, 6.198, 8.839], [10.474, 1.336, 6.859], [5.736, 1.439, 7.502], [0.357, 6.027, 5.481], [3.088, 2.896, 6.813], [3.282, 10.214, 8.181], [8.013, 7.858, 7.93], [3.535, 1.074, 3.844], [3.55, 8.579, 5.098], [0.979, 3.388, 9.265], [3.914, 9.813, 0.69], [7.759, 4.789, 2.62], [8.025, 7.462, 4.927], [1.96, 7.642, 2.725], [4.509, 4.325, 9.586]]}}, "structure_relaxed_by_dft": {"cubic_cell_side_angstrom": 10.679, "positions_angstrom": {"Nb": [[0.477, 10.486, 4.414], [6.425, 4.634, 6.421], [3.468, 5.591, 4.614], [4.404, 7.349, 7.71], [4.895, 3.254, 2.301], [6.65, 9.595, 2.233]], "O": [[10.397, 1.598, 4.861], [0.66, 7.694, 9.89], [3.766, 1.296, 7.691], [8.614, 6.335, 9.036], [8.143, 2.628, 10.217], [2.065, 3.044, 0.141], [0.559, 10.368, 6.265], [9.085, 2.455, 6.741], [1.144, 5.271, 9.931], [6.036, 4.794, 2.452], [8.074, 6.31, 3.543], [3.446, 4.653, 2.834], [3.002, 3.816, 8.495], [5.048, 0.416, 10.319], [10.141, 4.537, 5.054], [0.54, 8.582, 2.005], [6.612, 0.944, 5.993], [9.933, 8.064, 7.876], [5.028, 3.14, 6.548], [7.458, 0.431, 3.22], [5.884, 8.905, 0.559], [2.98, 8.138, 1.056], [7.461, 6.43, 6.349], [9.995, 10.033, 10.586], [7.428, 3.862, 5.064], [3.015, 9.076, 6.929], [6.688, 8.753, 3.957], [1.842, 8.978, 4.276], [7.438, 4.171, 7.867], [10.065, 0.879, 1.91], [9.965, 4.237, 9.014], [5.065, 2.188, 3.813], [1.681, 0.6, 3.096], [9.719, 0.32, 8.279], [5.219, 8.181, 6.046], [1.499, 6.285, 4.065], [0.823, 3.313, 2.252], [3.513, 5.305, 0.176], [5.425, 10.199, 7.597], [4.106, 9.075, 9.406], [1.138, 2.434, 7.593], [7.662, 0.378, 0.668], [9.812, 7.384, 5.225], [5.593, 2.762, 8.934], [3.166, 2.219, 2.225], [6.131, 7.847, 8.5], [8.228, 8.633, 1.745], [0.049, 1.912, 10.273], [7.757, 8.961, 6.331], [2.755, 1.681, 5.287], [1.573, 10.21, 8.837], [6.587, 2.397, 1.622], [0.641, 5.897, 7.24], [2.427, 0.219, 0.613], [5.001, 5.572, 7.782], [7.978, 9.169, 9.229], [8.492, 5.035, 0.918], [2.959, 6.914, 8.811], [6.251, 5.004, 10.054], [4.681, 3.048, 0.363], [9.67, 9.686, 3.762], [4.423, 10.234, 4.805], [3.704, 7.441, 3.596], [8.714, 3.137, 3.041], [5.227, 5.418, 4.984], [7.066, 0.794, 8.927], [2.61, 4.279, 5.639], [3.182, 6.858, 6.068], [4.722, 10.319, 2.262], [1.5, 6.156, 1.585]], "Ta": [[8.06, 4.573, 9.762], [1.257, 1.612, 1.312]], "Ti": [[2.318, 6.764, 10.49], [6.186, 1.863, 10.46], [8.942, 0.869, 9.833], [8.233, 1.587, 2.14], [6.181, 9.861, 5.735], [2.065, 4.402, 1.546], [0.061, 9.295, 9.036], [9.782, 9.545, 1.76], [6.176, 9.619, 9.439], [9.15, 3.081, 5.024], [10.548, 6.226, 8.811], [10.511, 1.346, 6.875], [5.733, 1.449, 7.529], [0.309, 6.066, 5.455], [3.11, 2.923, 6.826], [3.279, 10.255, 8.209], [8.032, 7.89, 7.936], [3.541, 1.082, 3.852], [3.525, 8.604, 5.12], [0.977, 3.403, 9.288], [3.905, 9.798, 0.68], [7.818, 4.825, 2.584], [8.013, 7.492, 4.929], [1.965, 7.633, 2.715], [4.536, 4.345, 9.604]]}}, "run_times": ["melt and quench on the learned potential PET-MAD-S 1.6 (with VASP's single points, to correct its pressure), 6 runs (96 to 103 atoms): 6,161 to 8,961 s each on 4 vCPUs (AMD EPYC).", "r²SCAN+rVV10 relaxation in VASP, 6 runs (96 to 103 atoms): 863 to 6,653 s each on 16 vCPUs (AMD EPYC, Intel Xeon).", "r²SCAN response to a field in VASP, 4 runs (96 to 103 atoms): 1,338 to 2,291 s each on 16 vCPUs (AMD EPYC, Intel Xeon).", "r²SCAN+rVV10 force constants in VASP, 4 runs (96 to 103 atoms): 656 to 1,496 s each on 16 vCPUs (AMD EPYC, Intel Xeon).", "r²SCAN+rVV10 elastic constants in VASP, 6 runs (96 to 103 atoms): 1,145 to 3,691 s each on 16 vCPUs (AMD EPYC, Intel Xeon).", "HSE06 levels in VASP, 4 runs (96 to 103 atoms): 210 to 560 s each on 16 vCPUs (AMD EPYC).", "r²SCAN optical spectrum in VASP, 4 runs (96 to 103 atoms): 704 to 944 s each on 16 vCPUs (AMD EPYC, Intel Xeon)."]}